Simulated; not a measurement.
{"formula": "Eu2IrGa3", "space_group": "P6_3/mmc", "property": "phonon spectrum", "method": {"name": "harmonic phonons by finite displacements in r²SCAN", "program": "The DFT code for the forces and phonopy 4.13 for the interpolation, with our own scripts for the force constants and sums", "known_error": "In our tests on crystals that r²SCAN makes magnetic metals, the highest optical frequency at Γ, without any longitudinal shift, was typically 4% from the measured one and at worst 19% (12 crystals), but it gave a stable ferromagnet (hcp Co) a large imaginary mode in two programs."}, "notes": ["The force constants are from frozen waves at 6 distinct wavevectors, on a superlattice that is at least 11 Å across.", "Its magnetic state has less symmetry than its space group, as has any distortion that comes with it, which can split modes, and where it makes two kinds of one named point, the softer is listed.", "The electrons are smeared by 0.15 eV, which weakens any anomaly that comes from the Fermi surface.", "The sums over the modes are given whether or not the crystal survives to each temperature, and leave out anharmonicity, thermal expansion, the electrons' part and the spins' part.", "The k-points can move a metal's low modes far: in our tests a denser mesh raised one by half in one metal, and made a large imaginary one real in another.", "An instability that the Fermi surface causes between the calculated wavevectors could be missed, as could a weak one to a uniform strain.", "The Debye temperature is that of a Debye spectrum with the same mean frequency, and can lie far from the usual one, which rests on the sound waves.", "The dispersion's lines are in the reciprocal axes of the conventional cell, and run from Γ up to the wave that doubles the primitive cell. A point with * is interpolated, which is least sure for the lowest branches, and can make a real mode imaginary. The moments make some equivalent directions unlike. Each line is only one of those, and its indices don't say which.", "The values leave out spin–orbit coupling.", "The remaining notes are on the crystal's structure and ground state.", "r²SCAN puts Eu's filled 4f levels too high, which narrows the gap of a compound of divalent Eu or closes it, and its volume can be 5% too small.", "r²SCAN can choose the wrong magnetic order in a metal."], "caution": "The crystal's structure or ground state is in some doubt; see the notes after the results.", "values": {"has_imaginary_modes": false, "highest_frequency_cm-1": 217, "optical_frequencies_at_gamma_cm-1": [63, 64, 81, 86, 86, 88, 89, 90, 92, 100, 101, 103, 105, 111, 111, 114, 114, 115, 123, 124, 130, 153, 153, 159, 160, 160, 160, 169, 169, 174, 196, 216, 217], "frequencies_at_zone_boundary_cm-1": {"A": [44, 44, 44, 44, 76, 76, 87, 87, 89, 89, 91, 91, 98, 98, 98, 98, 113, 113, 116, 116, 118, 118, 118, 118, 154, 154, 154, 154, 165, 165, 165, 165, 189, 189, 215, 215], "M": [55, 66, 68, 70, 71, 72, 76, 77, 78, 79, 83, 86, 94, 94, 97, 100, 108, 110, 114, 114, 120, 128, 129, 145, 158, 158, 160, 161, 162, 163, 163, 172, 189, 196, 201, 208], "L": [58, 58, 66, 66, 70, 70, 76, 76, 82, 82, 86, 86, 96, 96, 96, 96, 112, 112, 113, 113, 123, 123, 129, 129, 157, 157, 159, 159, 166, 166, 167, 167, 194, 194, 205, 205]}, "dispersion_cm-1": {"(ζ, 0, 0)": {"ζ = 0": [0, 0, 0, 63, 64, 81, 86, 86, 88, 89, 90, 92, 100, 101, 103, 105, 111, 111, 114, 114, 115, 123, 124, 130, 153, 153, 159, 160, 160, 160, 169, 169, 174, 196, 216, 217], "ζ = 1/4*": [35, 41, 55, 66, 67, 75, 76, 79, 85, 88, 89, 92, 94, 95, 97, 104, 104, 111, 115, 116, 123, 127, 129, 135, 156, 157, 159, 159, 161, 161, 163, 171, 184, 196, 210, 212], "ζ = 1/2": [55, 66, 68, 70, 71, 72, 76, 77, 78, 79, 83, 86, 94, 94, 97, 100, 108, 110, 114, 114, 120, 128, 129, 145, 158, 158, 160, 161, 162, 163, 163, 172, 189, 196, 201, 208]}, "(ζ, ζ, 0)": {"ζ = 0": [0, 0, 0, 63, 64, 81, 86, 86, 88, 89, 90, 92, 100, 101, 103, 105, 111, 111, 114, 114, 115, 123, 124, 130, 153, 153, 159, 160, 160, 160, 169, 169, 174, 196, 216, 217], "ζ = 1/3*": [64, 65, 68, 68, 73, 74, 78, 79, 79, 80, 81, 82, 89, 93, 96, 98, 102, 114, 116, 117, 126, 127, 135, 135, 156, 157, 160, 160, 166, 167, 167, 167, 191, 197, 199, 207], "ζ = 1/2": [55, 66, 68, 70, 71, 72, 76, 77, 78, 79, 83, 86, 94, 94, 97, 100, 108, 110, 114, 114, 120, 128, 129, 145, 158, 158, 160, 161, 162, 163, 163, 172, 189, 196, 201, 208]}, "(0, 0, ζ)": {"ζ = 0": [0, 0, 0, 63, 64, 81, 86, 86, 88, 89, 90, 92, 100, 101, 103, 105, 111, 111, 114, 114, 115, 123, 124, 130, 153, 153, 159, 160, 160, 160, 169, 169, 174, 196, 216, 217], "ζ = 1/4*": [24, 24, 40, 57, 58, 83, 87, 88, 89, 90, 91, 91, 98, 100, 100, 101, 112, 114, 114, 115, 115, 121, 122, 122, 152, 153, 158, 158, 161, 162, 168, 168, 180, 194, 215, 216], "ζ = 1/2": [44, 44, 44, 44, 76, 76, 87, 87, 89, 89, 91, 91, 98, 98, 98, 98, 113, 113, 116, 116, 118, 118, 118, 118, 154, 154, 154, 154, 165, 165, 165, 165, 189, 189, 215, 215]}}, "density_of_states": {"bin_width_cm-1": 20, "percent_of_modes": [0, 1, 5, 15, 22, 13, 10, 9, 13, 6, 5]}, "mean_frequency_cm-1": 120, "mean_frequency_by_element_cm-1": {"Eu": 91, "Ir": 97, "Ga": 146}, "debye_temperature_of_the_mean_frequency_K": 229, "widest_gap_cm-1": 7, "branch_groups": [{"branches": 24, "range_cm-1": [0, 145], "kinetic_energy_percent": {"Eu": 46, "Ga": 30, "Ir": 23}}, {"branches": 12, "range_cm-1": [152, 217], "kinetic_energy_percent": {"Ga": 89}}], "zero_point_energy_meV_per_atom": 22.2, "vibrational_free_energy_meV_per_atom": {"50 K": 21, "100 K": 16, "200 K": -10, "298 K": -47, "600 K": -205, "1000 K": -474}, "vibrational_entropy_J_per_K_mol_atoms": {"50 K": 5.7, "100 K": 16.4, "200 K": 31.5, "298 K": 40.9, "600 K": 58.1, "1000 K": 70.8}, "isochoric_heat_capacity_J_per_K_mol_atoms": {"50 K": 11.1, "100 K": 19.4, "200 K": 23.3, "298 K": 24.2, "600 K": 24.7, "1000 K": 24.9}, "isochoric_specific_heat_at_298_K_J_per_g_K": 0.206, "mean_on_site_force_constant_N_per_m": {"Eu": 82, "Ir": 119, "Ga": 94}, "rms_displacement_along_one_axis_at_298_K_Å": {"Eu": 0.089, "Ir": 0.078, "Ga": 0.087}, "rms_displacement_along_one_axis_at_0_K_Å": {"Eu": 0.037, "Ir": 0.032, "Ga": 0.043}, "rms_displacement_by_axis_at_298_K_Å": {"Eu": {"c": 0.087, "perpendicular to c": 0.091}, "Ir": {"c": 0.063, "perpendicular to c": 0.084}, "Ga": {"c": 0.079, "perpendicular to c": 0.091}}}, "structure": {"cell": {"a": 5.634, "c": 8.651}, "sites": [["Eu", "4f", "1/3", "2/3", 0.0526], ["Ir", "2a", 0, 0, 0], ["Ga", "6h", 0.8406, 0.6812, 0.25]], "relaxed_in": "r²SCAN", "starting_structure": "a measured one from the Crystallography Open Database"}, "ground_state": {"method": "r²SCAN", "program": "dft", "energy_above_hull_meV_per_atom": 0, "magnetic_order": "antiferromagnetic", "kind_of_order_is_decided_in_this_method": false}, "notes_on_the_results": {"notes": ["The zone's boundary is listed only where a wave doubles the cell. The softest mode there has 56% of its kinetic energy on Eu, 23% on Ga and 21% on Ir, and moves the atoms mostly perpendicular to c. Eu moves furthest.", "The forces are those of its calculated antiferromagnetic order at 0 K.", "The remaining notes are on the crystal's structure and ground state.", "The magnetic order is undecided, since the lowest states are too close to rank with confidence.", "Spin–orbit coupling takes the ground state's density of states at the Fermi level from 0.81 to 0.99 per eV per atom. So large a change may come from a sharp peak, and is then unreliable."]}, "run_times": {"this_property": ["r²SCAN single point, 55 runs (spin-polarised): from 68 s (24 atoms, 192 k-points) to 13 min (48 atoms, 96 k-points) on 16 vCPUs, summing to 5.5 h.", "phonopy, phonon spectrum and thermal properties from given force constants (12 atoms): 2 s on 4 vCPUs (AMD EPYC).", "phonopy, phonon density of states from given force constants (12 atoms): 2 s on 4 vCPUs (AMD EPYC).", "phonopy, phonon dispersion from given force constants (12 atoms): 2 s on 4 vCPUs (AMD EPYC).", "Together these used 88 vCPU-hours."]}}